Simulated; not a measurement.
{"formula": "CaGa2O4", "space_group": "Pna2_1", "property": "surface energy and band edges", "of": {"face": "(0 0 1)", "terminations": ["half a plane of O, with Ca at 0.24 Å, O at 0.78 Å, Ga2O at 1.39 Å, O at 1.57 Å, O at 2.71 Å, Ga2O2 at 2.96 Å, Ca at 4.36 Å, 2 O at 4.54 Å and Ca at 4.80 Å beneath it as cut", "half a plane of O, with Ca at 0.14 Å, Ga2O2 at 1.54 Å, O at 1.79 Å, O at 2.94 Å, Ga2O at 3.12 Å, O at 3.72 Å, Ca at 4.27 Å, 2 O at 4.54 Å and Ca at 4.71 Å beneath it as cut"]}, "method": {"name": "r²SCAN on a slab", "program": "dft"}, "notes": ["Those differ slightly, which adds to the error of any difference between the runs, and can by itself fail a check.", "The cut leaves half of one plane on each side, and a face that ends in a whole plane can have very different values.", "The slab's two sides differ, so its energy and stress are their means, and any pair of numbers is in the order of the terminations.", "The slab is bare and stoichiometric. A learned potential (PET-OMat) chose its cut.", "The remaining notes are on the crystal's structure and ground state.", "The gap in r²SCAN is typically 20 to 30% too narrow, by our tests."], "caution": "Some of these results are doubtful; see the notes after them.", "structure": {"cell": {"a": 10.329, "b": 7.727, "c": 9.133}, "sites": [["Ca", "4a", 0.1144, 0.0027, 0], ["Ca", "4a", 0.1796, 0.4933, 0.0482], ["Ga", "4a", 0.094, 0.6853, 0.6717], ["Ga", "4a", 0.1166, 0.2838, 0.6729], ["Ga", "4a", 0.129, 0.6917, 0.3448], ["Ga", "4a", 0.1517, 0.2399, 0.3458], ["O", "4a", 0.0314, 0.4764, 0.6081], ["O", "4a", 0.0423, 0.2404, 0.8529], ["O", "4a", 0.047, 0.1729, 0.1944], ["O", "4a", 0.0921, 0.1338, 0.5157], ["O", "4a", 0.1798, 0.6578, 0.8443], ["O", "4a", 0.1974, 0.4706, 0.3193], ["O", "4a", 0.2058, 0.7455, 0.5223], ["O", "4a", 0.2037, 0.7946, 0.1789]], "relaxed_in": "r²SCAN", "starting_structure": "a measured one from the Crystallography Open Database", "slab": {"atoms": 168, "thickness_A": 27.4, "surface_cell": {"a": 7.73, "b": 10.33, "gamma": 90.0}}}, "values": {"mean_surface_energy_J_per_m2": null, "ionisation_energy_eV": null, "electron_affinity_eV": null}, "ground_state": {"method": "r²SCAN", "program": "dft", "energy_above_hull_meV_per_atom": 0, "magnetic_order": "none"}, "notes_on_the_results": {"notes": ["As cut, the slab has an electric field inside, from a polar cut or from charge that passes between its sides, and it wasn't relaxed. Another termination of this face needn't have one. Such a field tilts a slab's levels, and makes its energy depend on its thickness. So its figures are unreliable, and none is given as a value.", "The cut breaks 12.5 Ca–O (2.26 to 2.65 Å) and 5.0 Ga–O (1.85 to 1.86 Å) bonds per nm², besides 2.5 Ca–O (3.00 Å) contacts, for the two new faces together."], "on_the_method": {"known_error": "None applies, since it gives no value."}}, "run_times": {"this_property": ["The learned potential PET-OMat, first guess at the structure, which DFT may not use (56 atoms): 13 s on 4 vCPUs (Intel Xeon).", "The learned potential PET-OMat, screening and relaxations of candidate slabs, 5 runs: from 1.8 min (at most 128 atoms, 1 face) to 8.8 min (at most 128 atoms, 6 faces) on 16 vCPUs, summing to 27 min.", "r²SCAN relaxation in a fixed cell, 10 runs (cell with vacuum): from 24 s (56 atoms, 6 k-points, 5 steps) to 3.4 min (168 atoms, 4 k-points, 9 steps) on 16 vCPUs (AMD EPYC), summing to 18 min.", "r²SCAN single point, 20 runs: from 18 s (56 atoms, 24 k-points) to 13 min (168 atoms, 42 k-points, cell with vacuum) on 16 vCPUs (AMD EPYC), summing to 45 min.", "r²SCAN single point, 2 runs (56 atoms): 40 s (4 k-points, cell with vacuum) and 41 s (18 k-points) on 4 vCPUs (AMD EPYC).", "r²SCAN single point with band energies, 5 runs (cell with vacuum): from 3.3 min (112 atoms, 9 k-points, bands at 17 k-points) to 6.3 min (168 atoms, 6 k-points, bands at 12 k-points) on 16 vCPUs (AMD EPYC), summing to 24 min.", "r²SCAN single point with band energies, 2 runs (56 atoms, bands at 1 k-point): 31 s (8 k-points) and 41 s (12 k-points) on 4 vCPUs (AMD EPYC).", "HSE06 single point (56 atoms, 8 k-points): 54 s on 32 vCPUs (Intel Xeon).", "HSE06 single point, 2 runs (56 atoms, 4 k-points, cell with vacuum): 19 to 20 min each on 16 vCPUs (AMD EPYC).", "HSE06 single point (112 atoms, 2 k-points, cell with vacuum): 1.9 h on 32 vCPUs (AMD EPYC).", "Together these used 103 vCPU-hours.", "These runs were for 7 cuts of its faces together."]}}